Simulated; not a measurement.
{"formula": "Ge3Si13", "space_group": "P1", "property": "piezoelectric response", "method": {"name": "r²SCAN, from the Berry phases and stresses of strained cells, the Born charges and the vibrations at Γ, at 0 K", "program": "dft", "known_error": "In our tests of r²SCAN on three crystals like wurtzite, d₃₃ was 2 to 20% from the measured one, and a soft crystal's coefficients, or those whose electrons' and atoms' parts largely cancel, can be much further off."}, "notes": ["The coefficients are the independent ones of one domain, in Voigt's notation, with x along a and y in the plane of a and b. e is for a held strain, and d for a free crystal. Both change sign in the inverted crystal."], "caution": "Some of these results are doubtful; see the notes after them.", "values": {"largest_longitudinal_e_C_per_m2": 0.0, "largest_longitudinal_d_pC_per_N": 0.0, "largest_shear_d_pC_per_N": 0.0, "size_of_hydrostatic_d_pC_per_N": 0.0, "largest_longitudinal_g_mV_m_per_N": 0.2, "largest_thickness_coupling_k2_percent": 0.0, "largest_shear_thickness_coupling_k2_percent": 0.0, "largest_clamped_film_e31f_C_per_m2": 0.0, "largest_harvesting_figure_GPa": 0.0, "e_C_per_m2": {"e11": 0.0, "e12": 0.0, "e13": 0.0, "e14": 0.0, "e15": 0.0, "e16": 0.0, "e21": 0.0, "e22": 0.0, "e23": 0.0, "e24": 0.0, "e25": 0.0, "e26": 0.0, "e31": 0.0, "e32": 0.0, "e33": 0.0, "e34": 0.0, "e35": 0.0, "e36": 0.0}, "d_pC_per_N": {"d11": 0.0, "d12": 0.0, "d13": 0.0, "d14": 0.0, "d15": 0.0, "d16": 0.0, "d21": 0.0, "d22": 0.0, "d23": 0.0, "d24": 0.0, "d25": 0.0, "d26": 0.0, "d31": 0.0, "d32": 0.0, "d33": 0.0, "d34": 0.0, "d35": 0.0, "d36": 0.0}}, "structure": {"cell": {"a": 6.714, "b": 10.254, "c": 10.255, "alpha": 81.78, "beta": 70.9, "gamma": 83.74}, "sites": [["Ge", "1a", 0, 0, 0], ["Ge", "1a", 0.0008, 0.3736, 0.8759], ["Ge", "1a", 0.3724, 0.6059, 0.046], ["Ge", "1a", 0.5001, 0.8155, 0.062], ["Ge", "1a", 0.8728, 0.6735, 0.3581], ["Ge", "1a", 0.8739, 0.5506, 0.7305], ["Si", "1a", 0.0004, 0.2499, 0.2506], ["Si", "1a", -0.0003, 0.8787, 0.3754], ["Si", "1a", 0.0002, 0.755, 0.7478], ["Si", "1a", 0.0025, 0.498, 0.4966], ["Si", "1a", 0.3723, 0.8614, 0.2995], ["Si", "1a", 0.3725, 0.7369, 0.6708], ["Si", "1a", 0.3736, 0.1109, 0.5464], ["Si", "1a", 0.3746, 0.2329, 0.1717], ["Si", "1a", 0.3747, 0.4839, 0.4215], ["Si", "1a", 0.378, 0.9884, 0.9176], ["Si", "1a", 0.3794, 0.3597, 0.7941], ["Si", "1a", 0.4931, 0.6882, 0.4384], ["Si", "1a", 0.4962, 0.5636, 0.8082], ["Si", "1a", 0.499, 0.0631, 0.3134], ["Si", "1a", 0.5004, 0.1896, 0.9363], ["Si", "1a", 0.5008, 0.3127, 0.5613], ["Si", "1a", 0.5001, 0.4338, 0.1894], ["Si", "1a", 0.5002, 0.9393, 0.6854], ["Si", "1a", 0.8718, 0.1713, 0.857], ["Si", "1a", 0.8725, 0.0487, 0.2369], ["Si", "1a", 0.8722, 0.4203, 0.1126], ["Si", "1a", 0.8748, 0.2968, 0.4835], ["Si", "1a", 0.8739, 0.9249, 0.6084], ["Si", "1a", 0.8776, 0.7947, 0.982], ["Si", "1a", 0.9948, 0.6234, 0.1228], ["Si", "1a", 0.9994, 0.1264, 0.6239]], "relaxed_in": "r²SCAN", "starting_structure": "a calculated one from the Open Quantum Materials Database"}, "ground_state": {"method": "r²SCAN", "program": "dft", "energy_above_hull_meV_per_atom": 5, "magnetic_order": "none"}, "notes_on_the_results": {"notes": ["Elastic constants, with the atoms free and no field: C₁₁ = 189, C₁₂ = 47.9, C₁₃ = 40.4, C₂₂ = 184, C₂₃ = 45.1, C₃₃ = 192, C₄₄ = 66.5, C₅₅ = 61.6 and C₆₆ = 69.2 GPa, among others.", "The longitudinal e is largest in size along (x, y, z) = (0.16, 0.37, 0.92), at 0.00 C/m². Of that, 0.00 comes from the electrons with the atoms held, and 0.00 from the atoms' shifts.", "A plate's most nearly longitudinal thickness vibration has a coupling k² of under 0.1%, however the plate is cut. A shear thickness vibration's k² is under 0.1% in any cut.", "In a film that its substrate holds in the plane, the transverse coefficient e₃₁,f, which is the charge on its faces for a stretch in the plane, is up to 0.00 C/m² in size, with the film's normal along (x, y, z) = (0.26, 0.14, 0.96). The harvesting figure e₃₁,f²/ε is under 0.1 GPa.", "In size, the largest longitudinal d is 0.0 pC/N, along (x, y, z) = (0.26, 0.38, 0.89). The largest voltage coefficient g of a plate with electrodes on its faces, which is d over the free crystal's permittivity, both along its normal, is 0.2 mV m/N, along (x, y, z) = (0.26, 0.38, 0.89). The largest shear coefficient of any cut is 0.0 pC/N in size, with the field along (x, y, z) = (0.19, −0.69, 0.70), and the shear in a plane that contains the field. The hydrostatic coefficient, which is the polarisation that an equal pressure on all sides gives, is 0.0 pC/N in size.", "No total e here reaches 0.1 C/m², and two programs' values can differ by 0.02 C/m², so e and the figures that follow from it are rough.", "A run warned that its k-mesh is coarse for the Berry phase, since the states at two neighbouring points overlap by only 0.76. So e and the figures that follow from it may be off, by an amount that we haven't tested.", "The remaining notes are on the crystal's structure and ground state.", "At its size, the gap in r²SCAN is typically 20 to 40% too narrow, by our tests, and can be under half the real one."]}, "run_times": {"this_property": ["r²SCAN DFPT Γ-point phonons, permittivity and Born charges with their ground state (32 atoms, 40 k-points, 105-point k-mesh for the density and further k-points of its own for the field's response): 8.2 min on 16 vCPUs (AMD EPYC).", "r²SCAN single point with Berry-phase polarisation, 13 runs (32 atoms, 80 k-points): 37 to 94 s each on 16 vCPUs (Intel Xeon), summing to 12 min.", "Together these used 5.4 vCPU-hours."]}}